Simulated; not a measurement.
{"formula": "NaSn2(PO4)3", "space_group": "R-3", "property": "spin–orbit splittings at the band edges", "method": {"name": "r²SCAN with spin–orbit coupling", "program": "dft", "known_error": "In our tests on 11 semiconductors with no atom heavier than tellurium, r²SCAN's split-off energies were typically 5% under the measured ones (in Carrier and Wei, arXiv:cond-mat/0403409), while its gaps are usually too narrow, and its spin splittings have had only one test against measurement (Sakano et al., arXiv:1205.3005)."}, "notes": ["The bands, and so the gap, were made self-consistent with spin–orbit coupling, with no atom moved.", "The crystal has an inversion, which with time reversal keeps every level twofold, so no band's spins are split.", "Coordinates of k are in the reciprocal axes of the conventional cell.", "The remaining notes are on the crystal's structure and ground state.", "The gap in r²SCAN is typically 20 to 30% too narrow, by our tests."], "structure": {"cell": {"a": 8.577, "c": 22.447}, "sites": [["Na", "3a", 0, 0, 0], ["Na", "3b", 0, 0, 0.5], ["Sn", "6c", 0, 0, 0.1451], ["Sn", "6c", 0, 0, 0.3531], ["P", "18f", 0.0011, 0.2928, 0.7498], ["O", "18f", 0.0037, 0.8032, 0.1925], ["O", "18f", 0.0131, 0.1872, 0.0862], ["O", "18f", 0.0488, 0.2179, 0.6953], ["O", "18f", 0.0569, 0.2049, 0.4113]], "relaxed_in": "r²SCAN", "starting_structure": "a calculated one from the Materials Project"}, "values": {"r²SCAN_gap_without_the_coupling_eV": 4.58, "r²SCAN_gap_with_the_coupling_eV": 4.59, "valence_top_at": "near k = (0.42, −0.17, 1.33)", "conduction_bottom_at": "Γ", "valence_spin_splitting_meV": 0, "valence_spin_splitting_coefficient_α_eV_Å": 0, "conduction_spin_splitting_meV": 0, "conduction_spin_splitting_coefficient_α_eV_Å": 0}, "ground_state": {"method": "r²SCAN", "program": "dft", "energy_above_hull_meV_per_atom": 0, "magnetic_order": "none"}, "notes_on_the_results": {"notes": ["Without the coupling, neither edge is a threefold level that lies clear of the other bands, so no split-off energy is given."]}, "run_times": {"this_property": ["r²SCAN+SOC single point with band energies (36 atoms, 25 k-points, with a search for the band edges over many further k-points): 36 s on 16 vCPUs (AMD EPYC)."]}}